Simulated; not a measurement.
{"formula": "Ta3Sb(PO4)6", "space_group": "R3", "property": "Seebeck coefficient against doping and temperature", "of": {"carriers": "holes"}, "method": {"name": "Boltzmann equation at a constant relaxation time, on r²SCAN's bands with spin–orbit coupling", "program": "The DFT code and BoltzTraP2 26.3.1", "known_error": "In our only tests with gaps over 1 eV in r²SCAN, on three oxides and TiCoSb, whose gaps reach 2.2 eV, it fell short of all 14 measured coefficients, typically by a third."}, "notes": ["BoltzTraP2 interpolated the bands from 21 k-points that symmetry leaves distinct, and misses further points near the edges by about 3 meV.", "Each mass is that of one parabolic band with as many holes and the same conductivity or Seebeck coefficient.", "The values without an axis are for grains of all orientations side by side.", "While one sign of carrier conducts, the coefficient depends on how the relaxation time changes with energy, and not on its length. The second set of values has scattering in proportion to the density of states, which in doped crystals missed measurements by more, nearly always falling short, and sometimes had the wrong sign.", "The highest power factor is sought among the dopings of 10¹⁷ to 10²¹ per cm³ that give the coefficient the carriers' own sign, and leave the Fermi level within 0.5 eV of the gap.", "Doping only moves the Fermi level in the static crystal's bands, which is crude at 10²¹ per cm³. Phonon drag and polarons are left out, and whether the crystal can be so doped or so heated isn't calculated.", "The remaining notes are on the crystal's structure and ground state.", "The gap in r²SCAN is typically 20 to 30% too narrow, by our tests."], "caution": "Some of these results are doubtful; see the notes after them.", "values": {"net_doping_per_cm3": [1e+18, 1e+19, 1e+20, 1e+21], "seebeck_coefficient_microvolt_per_K": {"300 K": [720, 522, 322, 106], "600 K": [722, 523, 323, 104], "900 K": [721, 522, 322, 102]}, "seebeck_coefficient_with_scattering_by_density_of_states_microvolt_per_K": {"300 K": [716, 518, 320, 115], "600 K": [728, 529, 329, 113], "900 K": [727, 528, 328, 110]}, "seebeck_coefficient_by_axis_microvolt_per_K": {"a": {"300 K": [719, 520, 320, 105], "600 K": [721, 523, 322, 103], "900 K": [720, 522, 322, 102]}, "c": {"300 K": [724, 526, 326, 109], "600 K": [724, 525, 325, 105], "900 K": [722, 523, 323, 103]}}, "conductivity_over_relaxation_time_1e18_per_ohm_m_s": {"300 K": [0.0023, 0.023, 0.23, 1.9], "600 K": [0.0014, 0.014, 0.13, 1.1], "900 K": [0.00096, 0.0096, 0.094, 0.75]}, "conductivity_over_relaxation_time_by_axis_1e18_per_ohm_m_s": {"a": {"300 K": [0.0024, 0.024, 0.23, 1.9], "600 K": [0.0014, 0.014, 0.14, 1.1], "900 K": [0.00097, 0.0097, 0.095, 0.75]}, "c": {"300 K": [0.0022, 0.022, 0.22, 1.8], "600 K": [0.0013, 0.013, 0.13, 1.1], "900 K": [0.00094, 0.0094, 0.092, 0.74]}}, "fermi_level_below_the_valence_band_top_eV": {"300 K": [-0.18, -0.12, -0.06, 0.01], "600 K": [-0.39, -0.27, -0.15, -0.01], "900 K": [-0.6, -0.42, -0.24, -0.04]}, "conductivity_mass_in_electron_masses": {"300 K": [12, 12, 12, 15], "600 K": [21, 21, 21, 26], "900 K": [29, 29, 30, 38]}, "seebeck_mass_in_electron_masses": {"300 K": [5.8, 5.8, 5.6, 3.9], "600 K": [2.9, 2.9, 2.8, 1.9], "900 K": [1.9, 1.9, 1.9, 1.2]}, "highest_power_factor_over_relaxation_time_1e10_W_per_m_K2_s": {"300 K": 3.4, "600 K": 2.0, "900 K": 1.3}, "doping_at_that_power_factor_per_cm3": {"300 K": 4e+20, "600 K": 4e+20, "900 K": 4e+20}, "seebeck_coefficient_at_that_power_factor_microvolt_per_K": {"300 K": 202, "600 K": 209, "900 K": 207}, "gap_of_these_bands_eV": 2.63}, "structure": {"cell": {"a": 8.726, "c": 22.379}, "sites": [["Ta", "3a", 0, 0, 0], ["Ta", "3a", 0, 0, 0.2175], ["Ta", "3a", 0, 0, 0.4986], ["Sb", "3a", 0, 0, 0.7191], ["P", "9b", 0.0006, 0.7153, 0.6074], ["P", "9b", 0.0235, 0.2802, 0.1077], ["O", "9b", 0.0204, 0.8249, 0.5507], ["O", "9b", 0.0458, 0.1951, 0.1646], ["O", "9b", 0.0753, 0.2074, 0.0529], ["O", "9b", 0.075, 0.494, 0.4365], ["O", "9b", 0.1501, 0.6848, 0.9294], ["O", "9b", 0.164, 0.4785, 0.1138], ["O", "9b", 0.1738, 0.7316, 0.3259], ["O", "9b", 0.1825, 0.729, 0.619]], "relaxed_in": "r²SCAN", "starting_structure": "a calculated one from the Materials Project"}, "ground_state": {"method": "r²SCAN", "program": "dft", "energy_above_hull_meV_per_atom": 0, "magnetic_order": "none"}, "notes_on_the_results": {"notes": ["The holes are so heavy that they may hop rather than move in bands, which the calculation assumes.", "The bands have a gap of 2.63 eV, against a gap of 2.71 eV without spin–orbit coupling.", "Within 0.3 eV of their top, the valence bands have maxima at the zone-boundary point k = (0, 0, 1.5) (one valley). Here k is in the reciprocal axes of the conventional cell. Valleys with a barrier of under 15 meV between them count as one."]}, "run_times": {"this_property": ["r²SCAN+SOC single point with band energies, 2 runs (34 atoms, 25 k-points): 79 s (bands at 18 k-points) and 91 s (bands at 31 k-points) on 16 vCPUs (Intel Xeon).", "BoltzTraP2, band interpolation and Boltzmann transport (34 atoms, 20 bands, 21 irreducible k-points): 3 s on 4 vCPUs (AMD EPYC).", "BoltzTraP2, band interpolation and search for valleys (34 atoms, 20 bands, 21 irreducible k-points): 2 s on 4 vCPUs (AMD EPYC).", "Together these used 46 vCPU-minutes."]}}